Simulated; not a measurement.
{"formula": "Co2Pd", "space_group": "Fd-3m", "property": "optical response and colour of a metal", "method": {"name": "r²SCAN", "program": "dft", "known_error": "In our tests on 21 metals, its reflectance near 633 nm missed the measured one by 4 percentage points in the median, but by 19 to 28 in copper, TiN and AuAl₂, and in an earlier test by 38 in VN."}, "notes": ["The spectrum is that of independent particles, without local fields or spin–orbit coupling. The free electrons' damping isn't calculated, but taken as 0.1 eV. The transitions between bands are smeared by 0.1 eV, and their lifetimes, which would smooth peaks and dips, are left out.", "A reflectance is a flat surface's at normal incidence, and the colour is that of its mirror reflection in daylight. They and ε are means over polarisations. The film is free-standing and has that mean ε, and the sunlight is AM1.5G. The sphere is far smaller than the wavelength, and a value for a range is a mean over photon energy. The dip is the lowest clear local minimum from 390 to 750 nm, and its place is only rough.", "These are the figures of the magnetic order that is given, and can change much with that order. The plasma energy and colour can be far off if the moments are false.", "The lowest plasmon is taken as the first energy at which ε₁ rises through zero with an ε₂ under 2, or under 5 if that zero is sharp. The strongest peak of energy loss can lie far higher. Over 8 eV ε₁ often grazes zero, so the plasmon can be many eV wide, and another zero could have counted. Its energy hasn't been tested against measurement.", "The remaining notes are on the crystal's structure and ground state.", "r²SCAN puts the magnetic metals Cr, Fe and Co too low in energy beside many of their compounds, so one that has been made can seem unstable, most of all where that element is among its competing phases.", "r²SCAN can give a metal moments that are too large, or that the real one lacks, and can choose the wrong order."], "structure": {"origin_choice": 2, "cell": {"a": 6.68}, "sites": [["Co", "16c", 0, 0, 0], ["Pd", "8b", 0.375, 0.375, 0.375]], "relaxed_in": "r²SCAN", "starting_structure": "a calculated one from the Open Quantum Materials Database"}, "values": {"unscreened_plasma_energy_of_free_electrons_eV": 6.44, "lowest_plasmon_eV": 8.56, "interband_onset_eV": null, "reflectance_percent": {"450 nm": 59, "550 nm": 59, "633 nm": 58, "650 nm": 57}, "permittivity_at_633_nm": {"ε1": -0.67, "ε2": 25}, "dip_in_reflectance": {"wavelength_nm": 740, "reflectance_percent": 50}, "interband_ε2": {"0.5 eV": 74, "0.75 eV": 29, "1 eV": 22, "1.25 eV": 21, "1.5 eV": 14, "2 eV": 25, "3 eV": 18, "5 eV": 5.4}, "plasmonic_quality_−ε1/ε2_at_633_nm": 0.03, "colour_CIELAB": {"L*": 81, "a*": -1, "b*": 0, "C*": 1}, "sunlight_absorbed_by_an_opaque_piece_percent": 34, "daylight_through_a_10_nm_film_percent": 18, "absorption_of_a_small_sphere_in_water_um2_per_um3": {"400 to 700 nm": 12, "700 to 1350 nm": 5.9}, "mean_interband_ε2_from_800_to_2500_nm": 26}, "ground_state": {"method": "r²SCAN", "program": "dft", "energy_above_hull_meV_per_atom": 32, "magnetic_order": "ferromagnetic"}, "notes_on_the_results": {"notes": ["The mean ε₁ first rises through zero at 1.65 eV, but with an ε₂ of 17 that is too damped to count as a plasmon. The lowest zero that is sharp, or has little loss, is the plasmon at 8.56 eV.", "Up to 8 eV, the mean ε₂ of the transitions between bands has a local peak of 25 at 2.0 eV. It is already over 1 at 0.3 eV, the lowest energy that is looked at, so no onset is given. A clear window, in which it stays under 1 just above the plasmon, is looked for only where the plasmon lies under 5 eV.", "Between 0.5 and 5 eV, a small sphere of it in water absorbs with its most prominent peak at 1.58 eV, where its cross-section for each volume is 11 μm² per μm³ and ε is −3.5 + 15i. By 5 eV that cross-section has risen further, to 90. The sphere's plasmon needs ε₁ near −3.5 and a small ε₂."]}, "run_times": {"this_property": ["r²SCAN single point with independent-particle optics (6 atoms, 11×11×11 k-mesh, 113 bands, k·p interpolation between the k-points, spin-polarised): 90 s on 4 vCPUs (AMD EPYC)."]}}